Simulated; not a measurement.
{"formula": "CsYbGaTe3", "space_group": "Cmcm", "property": "orbital make-up of the electronic states", "method": {"name": "r²SCAN+rVV10, with Löwdin's projections of the states", "program": "our DFT code", "known_error": "In our tests on 61 crystals, our DFT code and VASP agreed within 0.05 eV on a centre and 1 point on a share nine times in ten, but another choice of orbitals often changes a share by 10 to 60% of itself, and typically moves a centre by 0.1 eV, or by 0.3 for an early metal's d and 0.7 for a metal's p."}, "notes": ["Our DFT code projects the states on free atoms' orbitals, made orthogonal by Löwdin's method, and our own script averages over energy, so counts and shares are approximate.", "A shell's centre is the mean energy of the middle 80% of its filled states, over all its element's atoms, and its marks are the means around their 10% and 90% points. Its count includes its share of the bonds, so a formally empty shell has one too.", "Densities of states are of both spins, and are converged to about 5%, except beside narrow peaks and in dips. Those at the Fermi level are averaged over about 0.1 eV, so beside a steep edge they take in its tail.", "The empty d shell of Cs isn't projected on, though those of Ca, Sr and Ba are. So the other atoms' figures take in part of that weight, and can read up to about a fifth higher than they would beside one of those three.", "The rest of the states lies in shells that aren't named, such as most elements' outer s, or in no orbital, as between the atoms. Most metals' empty p shells aren't projected on, so their neighbours' counts and shares take in part of that weight.", "The d shell of Yb is wide enough to take in part of the neighbours' states, so its weight in the filled states and at the Fermi level can be too high.", "These states are calculated without spin–orbit coupling, which would split Cs 5p, Te 5p and Yb 4f.", "The remaining notes are on the crystal's structure and ground state.", "r²SCAN binds trivalent Yb too weakly, by about 0.6 eV for each Yb atom beyond its usual error, and divalent YbCl₂ by 0.4, in our tests against measurement.", "r²SCAN+rVV10 can give a metal moments that are too large, or that the real one lacks, and can choose the wrong order."], "caution": "The crystal's structure or ground state is in some doubt; see the notes after the results.", "values": {"filled_shells": {"Cs 5p": {"electrons_per_atom": 6.0, "centre_eV": -9.76, "lower_mark_eV": -9.9, "upper_mark_eV": -9.7}, "Yb 5d": {"electrons_per_atom": 1.7, "centre_eV": null, "lower_mark_eV": null, "upper_mark_eV": -2.2}, "Yb 4f": {"electrons_per_atom": 13.7, "centre_eV": -0.4, "lower_mark_eV": -0.6, "upper_mark_eV": -0.2}, "Ga 4s": {"electrons_per_atom": 1.2, "centre_eV": -7.7, "lower_mark_eV": -12.5, "upper_mark_eV": -3.8}, "Ga 4p": {"electrons_per_atom": 1.9, "centre_eV": null, "lower_mark_eV": null, "upper_mark_eV": -2.8}, "Te 5s": {"electrons_per_atom": 1.7, "centre_eV": -11.73, "lower_mark_eV": -12.7, "upper_mark_eV": -8.5}, "Te 5p": {"electrons_per_atom": 4.5, "centre_eV": -3.07, "lower_mark_eV": -5.2, "upper_mark_eV": -1.9}}, "states_at_the_fermi_level_per_eV_per_atom": null, "mean_states_per_eV_per_atom_in_ranges_from_the_fermi_level": {"−1.5 to 0 eV": 1.55, "−0.3 to 0 eV": null, "0 to 0.3 eV": 0.26, "0 to 1.5 eV": 0.23}, "shares_at_the_fermi_level_percent": {"Yb 4f": 86, "Te 5p": 5, "Ga 4s": 4, "Ga 4p": 2, "Yb 5d": 1, "Te 5s": 1, "the rest": 1}, "states_at_the_fermi_level_per_eV_per_atom_of_its_element": null}, "structure": {"cell": {"a": 4.489, "b": 16.686, "c": 11.778}, "sites": [["Cs", "4c", 0, 0.2568, 0.25], ["Yb", "4a", 0, 0, 0], ["Ga", "4c", 0, 0.5401, 0.25], ["Te", "4c", 0, 0.9441, 0.25], ["Te", "8f", 0, 0.376, 0.5622]], "relaxed_in": "r²SCAN+rVV10", "starting_structure": "a calculated one from the Open Quantum Materials Database"}, "ground_state": {"method": "r²SCAN+rVV10", "program": "our DFT code", "energy_above_hull_meV_per_atom": 28, "magnetic_order": "ferromagnetic", "kind_of_order_is_decided_in_this_method": false}, "notes_on_the_results": {"notes": ["Part of Yb 5d lies far down, among the s bands, which pull its lower mark down to −11.9 eV, and can pull its centre too, which comes out at −5.29 eV, so neither is given as a value.", "Part of Ga 4p lies far down, among the s bands, which pull its lower mark down to −11.9 eV, and can pull its centre too, which comes out at −5.60 eV, so neither is given as a value.", "Energies are from the Fermi level, and states are counted down to −12 eV, or −17 for Cs 5p, Yb 5d, Ga 4s, Ga 4p, Te 5s and Te 5p. A shell may have gaps between its marks, so its centre is a mean and needn't be a level. Weight in a distant band can pull a mark far out, and the centre too.", "No value is given for the states at the Fermi level, since the states vary too steeply with energy there for an average to describe them.", "No value is given for the mean density of states from −0.3 to 0 eV, since the k-mesh may be too coarse for it.", "Within 1.5 eV of the Fermi level the density of states, per eV and atom and averaged over about 0.1 eV, is highest (5.69) at −0.45 eV. It stays above half of that from −0.58 to −0.18 eV. Unaveraged, it is under 0.002, as in a gap or a very light band, from about −1.47 to −0.82 eV.", "The remaining notes are on the crystal's structure and ground state.", "The magnetic order is undecided, since the lowest states are too close to rank with confidence.", "r²SCAN puts ytterbium's filled 4f states too high, which often closes a gap, and then makes its magnetic order unreliable. In that functional the crystal's electrons nearly fill whole bands, so the real one may well be a semiconductor.", "Its moment on Yb probably comes from its 4f states lying too high, since divalent Yb has none."]}, "run_times": {"this_property": ["Our DFT code, r²SCAN+rVV10 single point with density of states (12 atoms, 192 k-points, 1,350-point k-mesh for the density of states, spin-polarised): 6.2 min on 16 vCPUs (Intel Xeon)."]}}